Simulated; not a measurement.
{"formula": "SmCrO3", "space_group": "Pnma", "property": "sound speeds, the Debye temperature, and rough estimates of the thermal conductivity", "method": {"name": "Christoffel's equation for sound, starting from the crystal as relaxed in PBE+U (U = 2.8 eV on Cr)", "program": "dft", "run_in": "PBE+U", "by_quantity": ["Debye temperature, longitudinal speed of sound, transverse speed of sound: PBE+U, from the elastic constants"], "in_general": "The elastic constants, from strained cells in the ground state's own method, give the speeds and the Debye temperature. Cahill's model gives the conductivity of a glass, and Slack's formula a rough one for the crystal, with no scattering calculated and the anharmonicity guessed from Poisson's ratio. In our test on 51 measured crystals, with r²SCAN's elastic constants, Slack's was typically off by a factor of 2.6, either way. The ground state's own program gives the stresses. Our own scripts fit the elastic constants to them, and apply the published formulas.", "caveats": ["Our PAW files hold the 4f electrons of Sm in the core, as those of a trivalent ion, so its 4f moments and levels are left out unless a method treats that shell by name."]}, "values": {"longitudinal_sound_speed_of_a_polycrystal_in_km/s": 6.48, "shear_sound_speed_of_a_polycrystal_in_km/s": 3.57, "Debye_mean_of_the_sound_speeds_in_km/s": 3.97, "highest_sound_speed_in_any_direction_in_km/s": 6.67, "lowest_sound_speed_in_any_direction_in_km/s": 3.03, "acoustic_impedance_of_a_polycrystal_in_MRayl": 46.3, "Debye_temperature_from_the_elastic_constants_in_K": 521, "least_lattice_thermal_conductivity_at_300_K_by_Cahill's_model_in_W/(m_K)": 1.22, "lattice_thermal_conductivity_at_300_K_by_Slack's_formula_in_W/(m_K)": 8.2}, "structure": {"cell": {"a": 5.598, "b": 7.714, "c": 5.388}, "sites": [["Sm", "4c", 0.0585, 0.25, 0.4849], ["Cr", "4a", 0, 0, 0], ["O", "4c", 0.4712, 0.25, 0.5947], ["O", "8d", 0.2039, 0.5496, 0.7013]], "relaxed_in": "PBE+U (U = 2.8 eV on Cr)", "starting_structure": "a calculated one from the Materials Project"}, "notes_on_the_results": {"notes": ["Sound, from the elastic constants by the DFT code's PBE+U: in a polycrystal 6.48 km/s lengthwise and 3.57 in shear, from a bulk modulus of 179 GPa, a shear modulus of 91.0 GPa and a density of 7.15 g/cm³. Its acoustic impedance is 46.3 MRayl.", "The three waves' speeds in km/s are 6.11, 3.85 and 3.83 along a; 6.63, 3.85 and 3.46 along b; 6.36, 3.83 and 3.46 along c. Over all directions they range from 3.03 to 6.67.", "Debye temperature: 521 K, from a mean speed of 3.97 km/s, which is over the single crystal's directions and weights the slowest waves most.", "Cahill's model gives 1.22 W/(m K) at 300 K for the conductivity that its lattice would have as a glass, which is roughly the least that it could have.", "Slack's formula gives 8.2 W/(m K) at 300 K, for 20 atoms in the primitive cell and a Grüneisen parameter of 1.67, which is only guessed from Poisson's ratio, 0.28. No scattering of phonons was calculated."]}, "run_times": {"this_calculation": ["PBE+U relaxation in a fixed cell for the elastic constants, 7 runs (20 atoms, 90 k-points, spin-polarised): from 23 s (3 steps) to 2.6 min (5 steps) on 16 vCPUs, summing to 7.6 min."]}}